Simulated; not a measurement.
{"formula": "Ca2(PO4)Cl", "space_group": "Pbcm", "property": "large polarons", "method": {"name": "r²SCAN, by Fröhlich's model and Feynman's solution of it, from the band masses, the Born charges and the vibrations at Γ", "program": "dft", "known_error": "In our tests on six simple semiconductors and halides, the electrons' coupling lay within 20% of the value that follows from measurements in five (listed by Devreese, arXiv:cond-mat/0004497) and was half of it in CuCl (whose measured phonon we took from memory), and holes, edges of d or f bands and compounds of Pb, Bi or Po weren't tested."}, "notes": ["Masses are in electron masses, at the polar phonons' energy from each band edge, and α is the Fröhlich coupling. The model leaves out short-range forces, which can trap a carrier whatever its α.", "Here k is in the reciprocal vectors of the cell that is given.", "The remaining notes are on the crystal's structure and ground state.", "The gap in r²SCAN is typically 20 to 30% too narrow, by our tests."], "caution": "Some of these results are doubtful; see the notes after them.", "values": {"electron_frohlich_coupling": 2.96, "electron_polaron_binding_meV": 160, "electron_polaron_mass_m_e": 1.0, "hole_frohlich_coupling": 6.45, "hole_polaron_binding_meV": null, "hole_polaron_mass_m_e": null, "mean_longitudinal_polar_phonon_meV": 52}, "structure": {"cell": {"a": 6.169, "b": 6.984, "c": 10.798}, "sites": [["Ca", "4c", 0.1323, 0.25, 0], ["Ca", "4d", 0.37, 0.5286, 0.25], ["P", "4c", 0.6358, 0.25, 0], ["O", "8e", 0.217, 0.576, 0.0231], ["O", "8e", 0.4878, 0.2284, 0.6151], ["Cl", "4d", 0.0124, 0.2878, 0.25]], "relaxed_in": "r²SCAN", "starting_structure": "a measured one from the Crystallography Open Database"}, "ground_state": {"method": "r²SCAN", "program": "dft", "energy_above_hull_meV_per_atom": 0, "magnetic_order": "none"}, "notes_on_the_results": {"notes": ["ε∞ is 2.86 and ε₀ is 8.64, and 1/ε∞ − 1/ε₀, as a mean over directions, is 0.234. The longitudinal polar modes that screen most lie between 35 and 137 meV. One mean stands for them only roughly.", "Electrons, at Γ: the conductivity mass is 0.55, and α uses ⟨√m⟩² = 0.56. Summed over the polar modes, α is 2.96, and with a mean phonon of 52 meV the length √(ħ/2mω) is 11.5 Å. The polaron is bound by 160 meV, and its mass is 1.0.", "Holes, at the zone-boundary point k = (0.5, 0, 0): the conductivity mass is 2.0, and α uses ⟨√m⟩² = 2.7. Summed over the polar modes, α is 6.45, and with a mean phonon of 53 meV the length √(ħ/2mω) is 5.2 Å. The polaron is bound by 386 meV, and its mass is 110. With the band's anisotropy, the coupling is taken to add to the polaron's mass as α = 8.79 would in a round band. By direction and band, the masses run from about 0.85 to 7.8 or more, so one mass stands for them only roughly. The polaron's binding and mass count as no value, since so strongly coupled a carrier may well trap itself and hop, which a large polaron's model doesn't describe."]}, "run_times": {"this_property": ["r²SCAN DFPT Γ-point phonons, permittivity and Born charges with their ground state (32 atoms, 24 k-points, further k-points of its own for the field's response): 82 s on 16 vCPUs (AMD EPYC).", "r²SCAN single point with band energies, 2 runs (32 atoms, 24 k-points, bands at 56 k-points): 18 to 19 s each on 16 vCPUs (AMD EPYC).", "Together these used 32 vCPU-minutes."]}}